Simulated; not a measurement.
{"formula": "BaNb2O3(PO4)2", "space_group": "R-3m", "property": "Bader charges", "method": {"name": "r²SCAN, with Bader's analysis of the density", "program": "our DFT code", "known_error": "In our tests on over 100 crystals, our DFT code's and VASP's mean charges of an element differed by 0.01 e in the median, and by about 0.3 e at most, in perchlorates, where our DFT code's match a calculation with all the electrons."}, "notes": ["Sites are numbered by element in the order of the structure's list, and are given only where an element's atoms differ by 0.05 e or more.", "A Bader charge is not an oxidation state: in a salt it's usually smaller, and in an alloy it also counts how the atoms share the space.", "Our own script averages the atoms' charges, and gives any maximum of the density on a bond between two like atoms of a non-metal or metalloid to those atoms.", "The remaining notes are on the crystal's structure and ground state.", "The gap in r²SCAN is typically 20 to 30% too narrow, by our tests."], "values": {"mean_charges_e": {"Ba": 1.72, "Nb": 2.98, "P": 3.89, "O": -1.41}, "charges_of_unlike_sites_e": {"O1": -1.57, "O2": -1.1, "O3": -1.51}, "mean_basin_volumes_Å3": {"Ba": 25.0, "Nb": 8.9, "P": 2.9, "O": 16.3}}, "structure": {"cell": {"a": 5.296, "c": 29.096}, "sites": [["Ba", "3a", 0, 0, 0], ["Nb", "6c", 0, 0, 0.129], ["P", "6c", 0, 0, 0.3994], ["O", "6c", 0, 0, 0.3477], ["O", "9d", 0.5, 0, 0.5], ["O", "18h", 0.1585, 0.8415, 0.582]], "relaxed_in": "r²SCAN", "starting_structure": "a calculated one, made by putting other elements into a structure from the Materials Project or the Crystallography Open Database and relaxing it with the learned potential PET-OMat"}, "ground_state": {"method": "r²SCAN", "program": "our DFT code", "energy_above_hull_meV_per_atom": 4, "magnetic_order": "none"}, "notes_on_the_results": {"notes": ["The basins leave out 3% of the cell, where the density is under 0.001 electrons per bohr³."]}, "run_times": {"this_property": ["Our DFT code, r²SCAN single point with Bader charges (16 atoms, 196 k-points): 32 s on 4 vCPUs (AMD EPYC)."]}}